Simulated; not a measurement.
{"formula": "Zr6MnSb2", "space_group": "P-62m", "property": "electric field gradients and quadrupole couplings", "method": {"name": "r²SCAN", "program": "dft", "known_error": "In our tests on 74 crystals, none a known magnet or with a U, 83 quadrupole couplings lay typically 10% from the measured ones, but small ones can be far off, and in four salts with nearly degenerate d orbitals Fe's Mössbauer splittings were mostly 1.6 to 3 times too large."}, "notes": ["The gradients are for atoms at rest. Vzz is the tensor's principal value of largest size. A coupling is the size of eQVzz/h, for the isotope's tabulated quadrupole moment Q (Stone, IAEA, INDC(NDS)-0833, 2021). A site's number counts its element's sites in the structure's order.", "Spin–orbit coupling is left out, which can move the gradients at and beside Sb. In our tests it moved some heavy elements' by next to nothing, and Bi's in Bi₂Se₃ by over half.", "The remaining notes are on the crystal's structure and ground state.", "r²SCAN can give a metal moments that are too large, or that the real one lacks, and can choose the wrong order."], "caution": "Some of these results are doubtful; see the notes after them.", "structure": {"cell": {"a": 7.754, "c": 3.773}, "sites": [["Zr", "3f", 0.4022, 0, 0], ["Zr", "3g", 0.7575, 0, 0.5], ["Mn", "1a", 0, 0, 0], ["Sb", "2d", "1/3", "2/3", 0.5]], "relaxed_in": "r²SCAN", "starting_structure": "a calculated one from the Open Quantum Materials Database"}, "values": {"sites": {"Zr1": {"Vzz_1e21_V_per_m2": -6.08, "asymmetry": 0.66, "isotope": "91Zr", "quadrupole_coupling_size_MHz": 25.9, "highest_NQR_line_MHz": 7.24}, "Zr2": {"Vzz_1e21_V_per_m2": -1.56, "asymmetry": 0.44, "isotope": "91Zr", "quadrupole_coupling_size_MHz": 6.64, "highest_NQR_line_MHz": 1.92}, "Mn": {"Vzz_1e21_V_per_m2": 3.13, "asymmetry": 0.05, "isotope": "55Mn", "quadrupole_coupling_size_MHz": 25.0, "highest_NQR_line_MHz": 7.48}, "Sb": {"Vzz_1e21_V_per_m2": 2.25, "asymmetry": 0.04, "Vzz_axis": "along c", "isotope": "121Sb", "quadrupole_coupling_size_MHz": 29.5, "highest_NQR_line_MHz": 8.86}}}, "ground_state": {"method": "r²SCAN", "program": "dft", "energy_above_hull_meV_per_atom": 0, "magnetic_order": "antiferromagnetic"}, "notes_on_the_results": {"notes": ["By Löwdin's projections, Sb's p orbital along the axis of Vzz holds 1.24 electrons, and the two across it 1.28 each on average. These counts move charge from anions to cations, so they compare only between sites with like neighbours, and to about 0.03 electron. In our tests an imbalance of under 0.2 electron followed the gradient poorly.", "At Zr1, Zr2 and Mn, a coarser mesh of k-points may change the gradient by up to a quarter, or by 0.04 × 10²¹ V/m² where it is small.", "The gradients are those of the magnetic state, whose order, uneven filling of the orbitals or slight distortion can give a site a gradient or an asymmetry that the structure's symmetry forbids. Where it makes a site's atoms differ, the largest is given. Vzz runs from −1.56 to −1.48 at Zr2. An NQR line leaves out the hyperfine field of that order, which would split it."]}, "run_times": {"this_property": ["r²SCAN single point with electric field gradients, 2 runs (18 atoms, spin-polarised): 52 s (240 k-points) and 2.4 min (504 k-points) on 16 vCPUs (AMD EPYC).", "r²SCAN single point (18 atoms, 312 k-points, spin-polarised): 2.5 min on 16 vCPUs (AMD EPYC).", "Together these used 91 vCPU-minutes."]}}